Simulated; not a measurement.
{"formula": "LiTlS2", "space_group": "I-42d", "property": "band gap", "method": {"name": "HSE06, without phonons or spin–orbit coupling, but for the values that name the coupling", "program": "dft", "known_error": "In our tests on 150 semiconductors to which it gave 1 to 4 eV, HSE06 missed the measured gap by 0.3 eV on average, and was up to about 1 eV too narrow in ionic ones."}, "notes": ["The change that spin–orbit coupling makes to the gap is from HSE06 made self-consistent with it."], "structure": {"cell": {"a": 5.74, "c": 11.537}, "sites": [["Li", "4a", 0, 0, 0], ["Tl", "4b", 0, 0, 0.5], ["S", "8d", 0.233, 0.25, 0.125]], "relaxed_in": "r²SCAN", "starting_structure": "a calculated one, made by putting other elements into a structure from the Materials Project or the Crystallography Open Database and relaxing it with the learned potential PET-OMat"}, "values": {"band_gap_eV": 2.17, "gap_type": "direct", "valence_top_at": "Γ", "conduction_bottom_at": "Γ", "least_direct_gap_eV": 2.17, "band_gap_with_spin_orbit_eV": 2.15, "least_direct_gap_with_spin_orbit_eV": 2.15}, "ground_state": {"method": "r²SCAN", "program": "dft", "energy_above_hull_meV_per_atom": 0, "band_gap_eV": 1.59, "band_gap_with_spin_orbit_eV": 1.59, "magnetic_order": "none"}, "run_times": {"this_property": ["HSE06 single point, 2 runs (8 atoms): 7 s (75 k-points) and 23 s (16 k-points) on 16 vCPUs.", "HSE06+SOC single point (8 atoms, 16 k-points): 12 s on 16 vCPUs (AMD EPYC).", "Together these used 11 vCPU-minutes."]}}